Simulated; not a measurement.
{"reaction": "VOF3 → VOF2 + F", "what": "Loss of F from trifluorooxovanadium as a radical, in the gas", "about": "Each species is calculated as one uncharged molecule in vacuum, in its lowest form found, whatever its form in a real solid, liquid or vapour. Molecules are chosen to fill series, and some have never been made.", "series": ["Loss of F from MOF3 as a radical, in the gas", "Loss of X from V(O)X3 as a radical, in the gas"], "method": {"program": "The DFT code, in Gaussian basis sets, with all electrons and scalar relativity (X2C).", "structures": "Shapes, conformers and spins were searched with the learned potential OrbMol-v2. The lowest few of each spin were then relaxed in PBE0-D3(BJ), which also gave the harmonic vibrations. That used x2c-TZVPPall on C and H, and the energies' basis on other atoms.", "energies": "Single points on those structures, each with a search for lower electronic states, in x2c-TZVPPall (quadruple zeta from K on) with added diffuse functions, and with no counterpoise correction. Open shells are unrestricted, and so is a singlet where that lowers it. Each species has the spin that is lowest in ωB97M-V, which is the main method. ωB97M(2) is a double hybrid. Its second-order term can fail badly for a partly filled d shell, above all in the first row.", "CCSD(T)": "On restricted Hartree–Fock orbitals, in x2c-TZVPPall, plus MP2's change on going to x2c-QZVPPall with added diffuse functions. Hf to Hg instead have cc-pwCVTZ-PP and cc-pwCVQZ-PP, with core potentials. The valence is correlated, with any shells just under it, and the rest is frozen. It isn't extrapolated to a complete basis.", "thermal_terms": "An ideal gas at 1 bar, of rigid rotors with PBE0-D3(BJ)'s unscaled harmonic vibrations. The entropy of modes under about 100 cm⁻¹ is damped by Grimme's formula. Only one conformer counts, so entropies and free energies of floppy molecules are rough. All the methods share these terms, and the spin–orbit shift.", "charges_and_bond_orders": "Intrinsic charges and spin populations come from the DFT code's own form of intrinsic atomic orbitals, and bond orders are Wiberg–Mayer indices in similar orbitals.", "spin_orbit_coupling": "Only degenerate radicals' first-order lowering is counted, from their PBE0 orbitals, or for a free atom from the DFT code's built-in PBE atom."}, "check_against_measurements": "On 30 measured transition metals' bond enthalpies (nearly all to F, Cl or methyl, and none of them to Zr or Hf), ωB97M-V is off by a mean of 18 kJ/mol (4.8%), and passes the marks that were set beforehand. Its changes between like molecules are 23% off, and 47 of the 49 clear ones have the right sign. The other methods' mean errors are PBE0-D3(BJ) 3.7%, r²SCAN-D4 6.2%, ωB97M(2) 5.3%, CCSD(T) 3.8% on 25. CCSD(T)'s leaves out 1 case with a free Cu atom or opposed spins, withheld by a rule made after this check showed that such values can be far off.", "check_of_the_search": "Of 139 random reactions that were searched again, with 2.5 times the effort and other random starts, 0 of 263 species and 2 of 32 saddles came out over 4 kJ/mol lower. The largest fall in a barrier was 41 kJ/mol (13%). The reaction enthalpies moved by a mean of 0.1 kJ/mol (0.04%). That leaves out 1 whose repeat hadn't ended.", "products_less_reactants": {"enthalpy_at_298_K_kJ_per_mol": {"ωB97M-V": 463.1, "PBE0-D3(BJ)": 468.7, "r²SCAN-D4": 521.3, "ωB97M(2)": 497.6, "CCSD(T)": 479.1}, "agreement": "The 5 values agree on its sign. They span 58 kJ/mol, or 13% of ωB97M-V's.", "its_parts_kJ_per_mol": {"ωB97M-V electronic energy": 470.1, "spin–orbit shift": -1.7, "PBE0-D3(BJ) zero-point energy": -10.5, "heating to 298 K": 5.1}, "PBE0-D3(BJ)_entropy_at_298_K_J_per_mol_K": 157, "ωB97M-V_Gibbs_energy_at_1_bar_kJ_per_mol": {"298 K": 416, "500 K": 385, "700 K": 355}, "D3(BJ)_dispersion's_part_of_PBE0's_value_kJ_per_mol": 2.0}, "the_broken_bond_in_PBE0-D3(BJ)": {"ligand": "F", "distances_Å": {"V–F": 1.713}, "bond_order": 0.83, "relaxed_force_constant_N_per_m": 501, "ligand's_intrinsic_charge_e": -0.44, "ligand's_Bader_charge_e": -0.58, "electronic_energy_to_part_the_unrelaxed_fragments_kJ_per_mol": 501, "their_relaxation_afterwards_kJ_per_mol": {"the rest": -25, "the ligand": 0}}, "ceilings_on_the_rate": {"method": "A rough ceiling, as no path was searched: the equilibrium constant, times the rate at which the two products would rejoin if every collision of hard spheres 5 Å across did so, and at most kT/h. A barrier to rejoining, a change of spin or the need to line up makes the real rate lower, perhaps by powers of ten. It's the forward rate alone, in the high-pressure limit, so a small molecule at a reactor's pressure can be far slower, and a surface far faster. The rates aren't checked against measurements, and an error of 10 kJ/mol changes one 8-fold at 300 °C. The methods share their entropies, whose error can be tenfold too, and isn't in the spread.", "200 °C": {"log10_of_the_rate_per_s": {"ωB97M-V": -33.0, "PBE0-D3(BJ)": -33.6, "r²SCAN-D4": -39.4, "ωB97M(2)": -36.8, "CCSD(T)": -34.8}, "spread_across_methods_in_powers_of_ten": 6.4, "in_ωB97M-V": {"set_by": "the products' parting", "ΔH_kJ_per_mol": 464, "log10_of_the_prefactor_of_exp(−ΔH/RT)_per_s": 18.2}}, "300 °C": {"log10_of_the_rate_per_s": {"ωB97M-V": -24.2, "PBE0-D3(BJ)": -24.7, "r²SCAN-D4": -29.5, "ωB97M(2)": -27.3, "CCSD(T)": -25.6}, "spread_across_methods_in_powers_of_ten": 5.3, "in_ωB97M-V": {"set_by": "the products' parting", "ΔH_kJ_per_mol": 464, "log10_of_the_prefactor_of_exp(−ΔH/RT)_per_s": 18.1}}, "400 °C": {"log10_of_the_rate_per_s": {"ωB97M-V": -17.9, "PBE0-D3(BJ)": -18.4, "r²SCAN-D4": -22.5, "ωB97M(2)": -20.6, "CCSD(T)": -19.2}, "spread_across_methods_in_powers_of_ten": 4.5, "in_ωB97M-V": {"set_by": "the products' parting", "ΔH_kJ_per_mol": 464, "log10_of_the_prefactor_of_exp(−ΔH/RT)_per_s": 18.1}}}, "species": [{"species": "VOF3", "name": "trifluorooxovanadium", "formula": "F3OV", "spin": "singlet", "starts_relaxed": {"by the learned potential": 16, "by DFT, until clearly higher": 3}, "in_PBE0-D3(BJ)": {"bonds_to_the_centre": [{"ligand": "O", "count": 1, "distances_Å": {"V–O": 1.541}, "bond_order": 2.13, "relaxed_force_constant_N_per_m": 953, "ligand's_intrinsic_charge_e": -0.39}, {"ligand": "F", "count": 3, "distances_Å": {"V–F": 1.713}, "bond_order": 0.83, "relaxed_force_constant_N_per_m": 501, "ligand's_intrinsic_charge_e": -0.44}], "angles_degrees": {"F–V–F": [110], "F–V–O": [108]}, "centre's_charge_e": {"intrinsic": 1.7, "Bader": 2.41}, "dipole_moment_D": 0.31, "highest_filled_level_eV": -11.42, "orbital_gap_eV": 7.45, "zero_point_energy_kJ_per_mol": 29.2, "entropy_at_298_K_J_per_mol_K": 308, "strongest_harmonic_infrared_bands_[cm⁻¹,km/mol]": [[208, 12], [319, 9], [744, 54], [824, 439], [1168, 193]], "atoms_Å": "V 0.000 0.000 0.000; O -0.222 -1.088 -1.069; F -1.517 0.692 0.393; F 0.700 -0.732 1.382; F 1.052 1.188 -0.645"}}, {"species": "VOF2", "name": "difluorooxovanadium", "formula": "F2OV", "spin": "doublet", "⟨S²⟩_in_ωB97M-V": 0.758, "starts_relaxed": {"by the learned potential": 16, "by DFT, until clearly higher": 5}, "in_PBE0-D3(BJ)": {"bonds_to_the_centre": [{"ligand": "O", "count": 1, "distances_Å": {"V–O": 1.557}, "bond_order": 2.11, "relaxed_force_constant_N_per_m": 893, "ligand's_intrinsic_charge_e": -0.49}, {"ligand": "F", "count": 2, "distances_Å": {"V–F": 1.748}, "bond_order": 0.75, "relaxed_force_constant_N_per_m": 438, "ligand's_intrinsic_charge_e": -0.53}], "angles_degrees": {"F–V–F": [125], "F–V–O": [118]}, "centre's_charge_e": {"intrinsic": 1.54, "Bader": 2.09}, "centre's_intrinsic_spin_population": 1.11, "dipole_moment_D": 0.54, "highest_filled_level_eV": -8.54, "orbital_gap_eV": 4.78, "zero_point_energy_kJ_per_mol": 18.7, "entropy_at_298_K_J_per_mol_K": 306, "strongest_harmonic_infrared_bands_[cm⁻¹,km/mol]": [[196, 10], [280, 5], [681, 74], [798, 236], [1127, 230]], "atoms_Å": "V 0.000 0.000 0.000; O -0.344 0.697 -1.349; F -1.257 -0.082 1.212; F 1.614 -0.644 0.190"}}, {"species": "F", "name": "fluorine atom", "formula": "F", "smiles": "[F]", "spin": "doublet", "⟨S²⟩_in_ωB97M-V": 0.752}], "run_times": ["search over shapes, conformers and spins, with the learned potential OrbMol-v2, 2 runs (4 to 5 atoms): 19 to 20 s each on 4 vCPUs (AMD EPYC).", "PBE0-D3(BJ) relaxations and vibrations, in the DFT code, 3 runs (1 to 5 atoms): 4 to 417 s each on 4 vCPUs (AMD EPYC).", "single points in four functionals, with PBE0's charges and bond orders, in the DFT code, 3 runs (1 to 5 atoms): 3 to 70 s each on 4 vCPUs (AMD EPYC).", "CCSD(T) in a triple-zeta basis, and MP2 in a quadruple-zeta one, in the DFT code, 2 runs (4 to 5 atoms): 32 to 137 s each on 8 vCPUs (AMD EPYC).", "CCSD(T) in a triple-zeta basis, and MP2 in a quadruple-zeta one, in the DFT code (1 atoms): 4 s on 4 vCPUs (AMD EPYC).", "PBE0-D3(BJ) single points of the two unrelaxed fragments, in the DFT code (4 atoms): 9 s on 4 vCPUs (AMD EPYC)."]}